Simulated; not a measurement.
{"formula": "HfMnAu6", "space_group": "C2/m", "property": "magnetocrystalline anisotropy and orbital moments", "method": {"name": "r²SCAN with spin–orbit coupling, in the projected form, by second variation, summed by tetrahedra", "program": "dft", "known_error": "On 20 ferromagnetic metals in our tests, given their measured structures and orders, it had the measured easy direction for 16 and the anisotropy constant within a factor of two for 10, but another order can reverse its sign. r²SCAN has no unique form for spins that can tilt. On 60 random magnets with small cells, in the DFT code but with smearing, older PAW data and coarser k-meshes, the spin–orbit part in its multicollinear form, which we trust less, differed from the projected form's by a median of 21%, and had the other sign for 6. In the projected form, second variation came within 10% of self-consistent runs for 56 of the 58 of those that had both."}, "notes": ["The anisotropy field is 2K/M, the magnetic hardness is √(K/μ₀M²), and the bound on the energy product is for a coercivity as large as that field.", "With so heavy an element, second variation can be a third off a self-consistent result.", "The anisotropy is for 0 K, and includes the dipolar energy. We haven't tested the orbital moments against measurements.", "An element's sites are numbered as they come in the structure.", "The remaining notes are on the crystal's structure and ground state.", "r²SCAN can give a metal moments that are too large, or that the real one lacks, and can choose the wrong order."], "structure": {"cell": {"a": 9.1, "b": 4.157, "c": 8.368, "beta": 117.65}, "sites": [["Hf", "2a", 0, 0, 0], ["Mn", "2c", 0, 0, 0.5], ["Au", "4i", 0.2484, 0, 0.8734], ["Au", "4i", 0.2519, 0, 0.3767], ["Au", "4i", 0.4982, 0, 0.7499]], "relaxed_in": "r²SCAN", "starting_structure": "a calculated one from the Alexandria database"}, "values": {"anisotropy_constant_MJ_per_m3": 0.16, "anisotropy_energy_meV_per_magnetic_atom": 0.14, "easy_axis": "[−0.27 0 1]", "hard_axis": "b", "direction_is_clear_of_the_k_point_error": true, "anisotropy_field_T": 1.1, "magnetic_hardness_parameter": 1.2, "bound_on_the_energy_product_kJ_per_m3": 28, "spin_magnetisation_T": 0.38, "orbital_moments_μB": {"spins along [−0.27 0 1]": {"Hf": 0.004, "Mn": 0.004, "Au1": 0.005, "Au2": 0.012, "Au3": 0.006}, "spins along [1 0 0.72]": {"Hf": -0.001, "Mn": -0.005, "Au1": 0.004, "Au2": 0.014, "Au3": 0.007}}}, "ground_state": {"method": "r²SCAN", "program": "dft", "energy_above_hull_meV_per_atom": 43, "magnetic_order": "ferromagnetic"}, "notes_on_the_results": {"notes": ["Spin–orbit coupling is added to the collinear state by second variation. In r²SCAN the spin moments within atomic spheres are Mn 4.37, Au2 0.03 μB.", "The easiest direction is [−0.27 0 1]. Spins along [1 0 0.72] cost 0.144 meV per magnetic atom more, and along b, the hardest, 0.271. The barrier between the first two is K = 0.164 MJ/m³, to within about 0.030 from the k-points and how they are summed.", "In meV per magnetic atom, the energy along [1 0 0.72] less that along [−0.27 0 1] is made of +0.155 from spin–orbit coupling in second variation with smearing, −0.005 from removing the smearing and −0.006 from the dipolar fields between the atoms (without a sample's shape). Half the change in each element's spin–orbit energy is Hf +0.039, Mn +0.150, Au −0.047. That splits what two elements cause together equally between them, and would add up to the first part if second order were exact.", "Orbital moments are means over a site's atoms, projected on orthogonalised (Löwdin) atomic orbitals, in second variation, and positive where parallel to the atom's spin.", "The dipolar part is summed over the spin density of the run without spin–orbit coupling. It leaves out each atom's field on itself, taking an atom to be all the points that lie nearest to it.", "In its projected form, r²SCAN sees the spin density only along the direction that is being tested, so a tilt of the spins away from that direction has no exchange field.", "The finest k-mesh has 7,776 points. The directions' energies are summed on it by tetrahedra, which have no smearing but converge more slowly with the k-mesh. The density, the spin and orbital moments and the elements' shares have a Gaussian smearing of 0.1 eV. The PAW data and the cutoff, of 528 eV, are the defaults of the DFT code."]}, "run_times": {"this_property": ["r²SCAN single point (8 atoms, 288 k-points, spin-polarised): 54 s on 8 vCPUs (Intel Xeon).", "NumPy and SciPy, dipolar sum over the spin density: 4 s on 8 vCPUs (Intel Xeon).", "r²SCAN single point with force-theorem magnetic anisotropy, continued from the converged state, 2 runs (8 atoms, 288 k-points, spin-polarised): 5.4 min (2,304-point k-mesh for the non-self-consistent bands) and 13 min (7,776-point k-mesh for the non-self-consistent bands) on 8 vCPUs (Intel Xeon).", "Together these used 2.6 vCPU-hours."]}}